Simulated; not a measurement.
{"formula": "Mn2Pd8Bi", "space_group": "C2/m", "property": "relaxed structure and formation energy", "method": {"name": "r²SCAN", "program": "dft", "known_error": "On magnetic metals in our tests, it missed measured formation enthalpies by 0.08 eV per atom and volumes by 2% on average. Its competing phases and elements may have used any of our builds. Put on one zero, their energies agreed within 0.13 meV per atom in nine of ten, but about one magnetic run in fifty ended in another state."}, "notes": ["A learned potential took the relaxation's first steps, and DFT finished it. No distortion of lower symmetry was looked for, except any that an order of spins or orbitals brings, so the crystal may be unstable against one.", "The values with spin–orbit coupling rest on a further run, with no atom moved and the spins started along c. All the others leave it out. In our tests on four compounds of Pb, formation energies lay 0.12 eV per atom below measured enthalpies on average without the coupling, and 0.03 below with it.", "The hull is built from a list of measured and predicted phases of these elements, in the same method. Most of those were relaxed by a learned potential and then loosely by DFT, which in a few left the potential's cell as it was.", "In our tests the cohesive energies of 22 transition metals missed by 0.4 eV per atom on average, and a compound carries its elements' errors in proportion.", "Without spin–orbit coupling, which lowers free atoms of Tl, Pb, Bi and Po, the cohesive energy is too high.", "The states at the Fermi level are averaged over about 0.1 eV.", "A label such as Pd1 counts that element's sites, in the structure's order.", "The formation energy is relative to antiferromagnetic δ-Mn (lower in r²SCAN than its usual form), fcc Pd (ferromagnetic in r²SCAN, unlike the real metal; the moments lower that metal by about 10 meV per Pd atom) and rhombohedral Bi.", "Our list of phases has no other structure of this formula, so none was compared.", "r²SCAN can give a metal moments that are too large, or that the real one lacks, and can choose the wrong order."], "structure": {"cell": {"a": 14.213, "b": 4.046, "c": 6.234, "beta": 104.96}, "sites": [["Mn", "4i", 0.2764, 0, 0.3526], ["Pd", "4i", 0.098, 0, 0.4662], ["Pd", "4i", 0.1825, 0, 0.9175], ["Pd", "4i", 0.3503, 0, 0.7912], ["Pd", "4i", 0.4549, 0, 0.2755], ["Bi", "2a", 0, 0, 0]], "relaxed_in": "r²SCAN", "before_relaxation": {"source": "a calculated one from the Alexandria database", "space_group": "C2/m", "cell": {"a": 14.295, "b": 4.07, "c": 6.313, "beta": 105.25}, "sites": [["Mn", "4i", 0.2768, 0, 0.349], ["Pd", "4i", 0.0991, 0, 0.4674], ["Pd", "4i", 0.1821, 0, 0.9179], ["Pd", "4i", 0.3492, 0, 0.7878], ["Pd", "4i", 0.4552, 0, 0.2761], ["Bi", "2a", 0, 0, 0]]}}, "values": {"formation_energy_eV_per_atom": -0.331, "energy_above_hull_meV_per_atom": 17, "cohesive_energy_eV_per_atom": 4.11, "band_gap_eV": 0.0, "states_at_fermi_level_per_eV_per_atom": 0.34, "unenhanced_sommerfeld_coefficient_mJ_per_K2_per_mol_of_atoms": 0.79, "density_g_per_cm3": 11.22, "volume_Å3_per_atom": 15.74, "magnetic_order": "antiferromagnetic", "kind_of_order_is_decided_in_this_method": true, "net_moment_μB_per_formula_unit": 0.0, "formation_energy_with_spin_orbit_eV_per_atom": -0.309, "band_gap_with_spin_orbit_eV": 0.0, "states_at_fermi_level_with_spin_orbit_per_eV_per_atom": 0.35, "dimensions_of_bonding": 3, "is_polar": false, "nearest_neighbours_Å": {"Mn–Pd": 2.66, "Pd–Bi": 2.77}, "neighbours": {"Mn": "10 Pd at 2.66 to 2.80 Å and 2 Mn at 2.96 Å [cuboctahedron]", "Pd1": "3 Mn (2 at 2.74 and 1 at 2.80 Å), 8 Pd at 2.76 to 2.92 Å and 1 Bi at 2.88 Å [cuboctahedron]", "Pd2": "3 Mn (1 at 2.70 and 2 at 2.79 Å), 8 Pd at 2.70 to 2.85 Å and 1 Bi at 2.77 Å [cuboctahedron]", "Pd3": "3 Mn (1 at 2.66 and 2 at 2.70 Å), 7 Pd at 2.70 to 3.00 Å and 2 Bi at 2.98 Å [cuboctahedron]", "Pd4": "1 Mn at 2.70 Å, 9 Pd at 2.76 to 3.00 Å and 2 Bi at 2.83 Å [cuboctahedron]", "Bi": "12 Pd at 2.77 to 2.98 Å [cuboctahedron]"}, "shortest_distances_of_other_pairs_Å": {"Mn–Bi": 3.98}, "lowest_mixture_of_other_formulas": [{"formula": "MnPd9Bi2", "space_group": "P4/mmm", "share_of_atoms": 0.545, "formation_energy_eV_per_atom": -0.29, "structure_is_from": "Alexandria"}, {"formula": "MnPd2", "space_group": "Pnma", "share_of_atoms": 0.273, "formation_energy_eV_per_atom": -0.454, "structure_is_from": "the Materials Project"}, {"formula": "MnPd3", "space_group": "I4/mmm", "share_of_atoms": 0.182, "formation_energy_eV_per_atom": -0.364, "structure_is_from": "the Materials Project"}], "energy_above_that_mixture_meV_per_atom": 17}, "run_times": {"relaxation_and_ground_state": ["The learned potential PET-OMat, first guess at the structure, which DFT may not use (11 atoms): 6 s on 4 vCPUs (Intel Xeon).", "r²SCAN single point (11 atoms, 72 k-points, spin-polarised): 30 s on 4 vCPUs (Intel Xeon).", "r²SCAN single point, 17 runs (spin-polarised): from 8 s (11 atoms, 280 k-points, light settings) to 1.7 min (22 atoms, 168 k-points, light settings) on 16 vCPUs, summing to 9.0 min.", "r²SCAN relaxation, 2 runs (spin-polarised, 5 steps): 19 s (11 atoms, 225 k-points) and 34 s (22 atoms, 120 k-points) on 16 vCPUs (AMD EPYC).", "r²SCAN single point with band energies (22 atoms, 252 k-points, bands at 189 k-points, spin-polarised): 2.7 min on 16 vCPUs (Intel Xeon).", "r²SCAN single point with density of states (22 atoms, 70 k-points, 560-point k-mesh for the density of states, spin-polarised): 54 s on 16 vCPUs (AMD EPYC).", "r²SCAN+SOC single point with density of states (22 atoms, 70 k-points, 560-point k-mesh for the density of states): 4.2 min on 16 vCPUs (AMD EPYC).", "Together these used 4.8 vCPU-hours."]}}